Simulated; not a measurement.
{"formula": "K2(HF)4(HF2)F", "space_group": "P2_1/c", "property": "band gap under pressure", "method": {"name": "r²SCAN, from cells of slightly less and more volume with the shape and atoms relaxed, at 0 K", "program": "dft", "known_error": "In our tests of r²SCAN on nine mostly stiff crystals without moments, the gap's dE/d ln V was on average 1.0 eV from the measured one and its dE/dP 7 meV per GPa, though a soft crystal's error per GPa can be many times that."}, "notes": ["The remaining notes are on the crystal's structure and ground state.", "The gap of a halide in r²SCAN is typically 25 to 35% too narrow, by our tests."], "structure": {"cell": {"a": 9.928, "b": 8.264, "c": 8.253, "beta": 101.79}, "sites": [["K", "4e", -0.0029, 0.2493, -0.001], ["K", "4e", 0.4625, 0.734, 0.3653], ["H", "4e", 0.1514, 0.4949, 0.7892], ["H", "4e", 0.1588, 0.5295, 0.2887], ["H", "4e", 0.2879, 0.5174, 0.0246], ["H", "4e", 0.2691, 0.1991, 0.8171], ["H", "4e", 0.2848, 0.5212, 0.62], ["F", "4e", 0.1501, 0.0049, 0.4247], ["F", "4e", 0.1435, 0.1266, 0.7844], ["F", "4e", 0.1506, 0.0048, 0.1492], ["F", "4e", 0.1674, 0.6531, 0.2913], ["F", "4e", 0.3605, 0.2538, 0.8416], ["F", "4e", 0.378, 0.5469, 0.6056], ["F", "4e", 0.3798, 0.5422, 0.0858]], "relaxed_in": "r²SCAN", "starting_structure": "a measured one from the Crystallography Open Database"}, "values": {"gap_slope_with_pressure_meV_per_GPa": 177, "gap_slope_with_log_volume_eV": -3.6, "least_direct_gap_slope_with_log_volume_eV": -3.65, "hydrostatic_bulk_modulus_GPa": 20.4}, "ground_state": {"method": "r²SCAN", "program": "dft", "energy_above_hull_meV_per_atom": 0, "band_gap_eV": 8.18, "magnetic_order": "none"}, "notes_on_the_results": {"notes": ["With 2% less and more volume (steps of 0.02 in ln V), and the shape and atoms relaxed, the pressure changes by +0.44 and −0.38 GPa, which is a bulk modulus of 20.4 GPa. Each 1% of volume changes a by 0.29%, b by 0.42% and c by 0.29%, and the angles too.", "The r²SCAN gap changes by +73 meV when squeezed and by −71 meV when stretched, so dE/d ln V is −3.60 eV and dE/dP is 176.8 meV per GPa.", "The least direct gap changes by +74 meV when squeezed and by −72 meV when stretched, so its dE/d ln V is −3.65 eV and its dE/dP is 179.2 meV per GPa."]}, "run_times": {"this_property": ["r²SCAN relaxation in a fixed cell, 7 runs (56 atoms, 60 k-points): from 40 s to 89 s (both of those: 5 steps) on 16 vCPUs, summing to 8.0 min.", "r²SCAN single point with band energies, 3 runs (56 atoms, 18 k-points, bands at 43 k-points): 16 to 20 s each on 16 vCPUs (AMD EPYC), summing to 52 s.", "Together these used 2.4 vCPU-hours."]}}